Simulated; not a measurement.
{"formula": "K2CuAuCl6", "space_group": "I4/mmm", "property": "spin–orbit splittings at the band edges", "method": {"name": "r²SCAN with spin–orbit coupling", "program": "dft", "known_error": "In our tests on 11 semiconductors with no atom heavier than tellurium, r²SCAN's split-off energies were typically 5% under the measured ones (in Carrier and Wei, arXiv:cond-mat/0403409), while its gaps are usually too narrow, and its spin splittings have had only one test against measurement (Sakano et al., arXiv:1205.3005)."}, "notes": ["The bands, and so the gap, were made self-consistent with spin–orbit coupling, with no atom moved.", "The crystal has an inversion, which with time reversal keeps every level twofold, so no band's spins are split.", "Coordinates of k are in the reciprocal axes of the conventional cell.", "The remaining notes are on the crystal's structure and ground state.", "r²SCAN binds monovalent Cu in halides too weakly against divalent Cu and the metal, by 0.3 to 0.5 eV for each Cu atom in our tests against measurement. So it makes the real CuCl, CuBr and CuI unstable, and halides with less Cu too stable.", "r²SCAN+rVV10 puts Cu's and Ag's filled d levels too high, so such a compound's gap is typically 1 to 2 eV too narrow, and can close."], "structure": {"cell": {"a": 6.93, "c": 10.383}, "sites": [["K", "4d", 0, 0.5, 0.25], ["Cu", "2a", 0, 0, 0], ["Au", "2b", 0, 0, 0.5], ["Cl", "4e", 0, 0, 0.2121], ["Cl", "8h", 0.2593, 0.2593, 0]], "relaxed_in": "r²SCAN+rVV10", "starting_structure": "a calculated one from the Open Quantum Materials Database"}, "values": {"r²SCAN_gap_without_the_coupling_eV": 0.1, "r²SCAN_gap_with_the_coupling_eV": 0.12, "valence_top_at": "near k = (0.33, 0, 0)", "conduction_bottom_at": "near k = (0.5, 0, 0)", "valence_spin_splitting_meV": 0, "valence_spin_splitting_coefficient_α_eV_Å": 0, "conduction_spin_splitting_meV": 0, "conduction_spin_splitting_coefficient_α_eV_Å": 0}, "ground_state": {"method": "r²SCAN+rVV10", "program": "dft", "energy_above_hull_meV_per_atom": 20, "magnetic_order": "none"}, "notes_on_the_results": {"notes": ["Without the coupling, neither edge is a threefold level that lies clear of the other bands, so no split-off energy is given."]}, "run_times": {"this_property": ["r²SCAN single point, 2 runs (10 atoms): 9 s (75 k-points) and 11 s (200 k-points) on 4 vCPUs (Intel Xeon).", "r²SCAN single point with band energies, 3 runs (10 atoms, 5×5×5 k-mesh): from 12 s (bands at 15 k-points) to 25 s (bands at 60 k-points) on 4 vCPUs (Intel Xeon), summing to 49 s.", "r²SCAN+SOC single point with band energies (10 atoms, 75 k-points, with a search for the band edges over many further k-points): 12 s on 16 vCPUs (AMD EPYC).", "Together these used 7.8 vCPU-minutes."]}}